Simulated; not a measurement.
{"formula": "Sr3MgV2O9", "space_group": "P-3m1", "property": "effective masses", "method": {"name": "r²SCAN without spin–orbit coupling or phonons, as the bare bands' conductivity masses, averaged over each edge's carriers at 300 K", "program": "The DFT code and BoltzTraP2 26.3.1"}, "notes": ["A carrier's mass is the harmonic mean over directions.", "The distance to the next band is the least at one k-point, among the states within 0.1 eV of the edge.", "The remaining notes are on the crystal's structure and ground state.", "The gap in r²SCAN is typically 20 to 30% too narrow, by our tests."], "caution": "Some of these results are doubtful; see the notes after them.", "structure": {"cell": {"a": 5.466, "c": 6.717}, "sites": [["Sr", "1a", 0, 0, 0], ["Sr", "2d", "1/3", "2/3", 0.3184], ["Mg", "1b", 0, 0, 0.5], ["V", "2d", "1/3", "2/3", 0.8179], ["O", "3e", 0.5, 0, 0], ["O", "6i", 0.1737, 0.8263, 0.6775]], "relaxed_in": "r²SCAN", "starting_structure": "a calculated one from the Alexandria database"}, "values": {"electron_mass_mₑ": 1.3, "electron_masses_by_direction_mₑ": {"in the ab plane": 1.2, "along c": 1.4}, "electron_density_of_states_mass_mₑ": 1.5, "effective_density_of_conduction_states_at_300_K_per_cm3": 4.5e+19, "conduction_bottom_at": "Γ", "distance_to_the_next_conduction_band_eV": 0.08, "hole_mass_mₑ": 2.0, "hole_masses_by_direction_mₑ": {"in the ab plane": 1.9, "along c": 2.5}, "hole_density_of_states_mass_mₑ": 4.0, "effective_density_of_valence_states_at_300_K_per_cm3": 2e+20, "valence_top_at": "A", "distance_to_the_next_valence_band_eV": 0.0}, "ground_state": {"method": "r²SCAN", "program": "dft", "energy_above_hull_meV_per_atom": 92, "magnetic_order": "none"}, "notes_on_the_results": {"notes": ["The gap of these bands, 1.54 eV, is well under HSE06's with spin–orbit coupling, 2.58, so their edges may be other states than the real ones, or have other shapes."], "on_the_method": {"known_error": "These bands' gap is far from HSE06's, which our tests don't cover, and a light band's mass can then be off by a factor of two or more."}}, "run_times": {"this_property": ["r²SCAN single point with band energies, 2 runs (15 atoms, 72 k-points): 8 s (bands at 10 k-points) and 14 s (bands at 38 k-points) on 4 vCPUs (AMD EPYC).", "r²SCAN single point with band energies, 4 runs (15 atoms, 72 k-points): from 9 s (bands at 233 k-points) to 12 s (bands at 320 k-points) on 16 vCPUs (AMD EPYC), summing to 42 s.", "BoltzTraP2, band interpolation and Boltzmann transport (15 atoms, 6 bands, 502 irreducible k-points): 13 s on 4 vCPUs (AMD EPYC).", "Together these used 14 vCPU-minutes."]}}